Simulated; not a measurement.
{"formula": "CaPt2Sn4", "space_group": "Pnma", "property": "orbital make-up of the electronic states", "method": {"name": "r²SCAN, with Löwdin's projections of the states", "program": "our DFT code", "known_error": "In our tests on 61 crystals, our DFT code and VASP agreed within 0.05 eV on a centre and 1 point on a share nine times in ten, but another choice of orbitals often changes a share by 10 to 60% of itself, and typically moves a centre by 0.1 eV, or by 0.3 for an early metal's d and 0.7 for a metal's p."}, "notes": ["Our DFT code projects the states on free atoms' orbitals, made orthogonal by Löwdin's method, and our own script averages over energy, so counts and shares are approximate.", "A shell's centre is the mean energy of the middle 80% of its filled states, over all its element's atoms, and its marks are the means around their 10% and 90% points. Its count includes its share of the bonds, so a formally empty shell has one too.", "Energies are from the Fermi level, and states are counted down to −12 eV, or −17 for Sn 5s and Sn 5p. A shell may have gaps between its marks, so its centre is a mean and needn't be a level. Weight in a distant band can pull a mark far out, and the centre too.", "Densities of states are of both spins, and are converged to about 5%, except beside narrow peaks and in dips. Those at the Fermi level are averaged over about 0.1 eV, so beside a steep edge they take in its tail.", "The rest of the states lies in shells that aren't named, such as most elements' outer s, or in no orbital, as between the atoms. Most metals' empty p shells aren't projected on, so their neighbours' counts and shares take in part of that weight.", "The empty d shell of Ca is projected on for the shares, and not for the counts.", "The d shell of Ca is wide enough to take in part of the neighbours' states, so its weight at the Fermi level can be too high.", "These states are calculated without spin–orbit coupling, which would split Pt 5d and Sn 5p.", "The remaining notes are on the crystal's structure and ground state.", "r²SCAN puts grey tin, the reference for Sn, about 0.1 eV per atom too far below white tin, the metal (against the real difference in Mehl et al., arXiv:2010.07168). So a metal's formation energy can be about 0.1 eV too high for each Sn atom, as our fit to measured intermetallics also finds, with a wide scatter. That changes its energy above the hull only where elemental Sn is a competing phase."], "structure": {"cell": {"a": 18.652, "b": 4.448, "c": 7.514}, "sites": [["Ca", "4c", 0.1438, 0.25, 0.0329], ["Pt", "4c", 0.2146, 0.25, 0.5445], ["Pt", "4c", 0.4644, 0.25, 0.7465], ["Sn", "4c", 0.0659, 0.25, 0.4802], ["Sn", "4c", 0.307, 0.25, 0.25], ["Sn", "4c", 0.3176, 0.25, 0.8277], ["Sn", "4c", 0.4656, 0.25, 0.3731]], "relaxed_in": "r²SCAN", "starting_structure": "a calculated one from the Alexandria database"}, "values": {"filled_shells": {"Pt 5d": {"electrons_per_atom": 9.1, "centre_eV": -3.97, "lower_mark_eV": -5.6, "upper_mark_eV": -2.3}, "Sn 5s": {"electrons_per_atom": 1.5, "centre_eV": -7.6, "lower_mark_eV": -10.4, "upper_mark_eV": -1.9}, "Sn 5p": {"electrons_per_atom": 2.7, "centre_eV": -3.75, "lower_mark_eV": -7.9, "upper_mark_eV": -0.9}}, "states_at_the_fermi_level_per_eV_per_atom": 0.42, "mean_states_per_eV_per_atom_in_ranges_from_the_fermi_level": {"−1.5 to 0 eV": 0.34, "−0.3 to 0 eV": 0.35, "0 to 0.3 eV": 0.34, "0 to 1.5 eV": 0.38}, "shares_at_the_fermi_level_percent": {"Sn 5p": 42, "Sn 5s": 22, "Pt 5d": 21, "Ca 3d": 7, "the rest": 8}, "states_at_the_fermi_level_per_eV_per_atom_of_its_element": {"Ca 3d": 0.22, "Pt 5d": 0.31, "Sn 5s": 0.16, "Sn 5p": 0.31}}, "ground_state": {"method": "r²SCAN", "program": "our DFT code", "energy_above_hull_meV_per_atom": 35, "magnetic_order": "none"}, "notes_on_the_results": {"notes": ["Within 1.5 eV of the Fermi level the density of states, per eV and atom and averaged over about 0.1 eV, is highest (0.58) at +1.40 eV. Within 1.5 eV of the Fermi level it is lowest (0.23) at −0.50 eV."]}, "run_times": {"this_property": ["Our DFT code, r²SCAN single point with density of states, 2 runs (28 atoms, 120 k-points, 540-point k-mesh for the density of states): 4.8 to 5.9 min each on 16 vCPUs (Intel Xeon).", "Of these, the runs added for the analysis of the shells (methods run: r²SCAN) used 94 vCPU-minutes.", "Of these, the runs added for the analysis of the Fermi level (methods run: r²SCAN) used 77 vCPU-minutes.", "A calculation may also rest on runs that weren't added for it."]}}